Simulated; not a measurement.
{"formula": "LiMnInCl6", "space_group": "P4_2nm", "property": "electric field gradients and quadrupole couplings", "method": {"name": "r²SCAN+U (U = 1.7 eV on Mn)", "program": "dft", "known_error": "In our tests on 74 crystals, none a known magnet or with a U, 83 quadrupole couplings lay typically 10% from the measured ones, but small ones can be far off, and in four salts with nearly degenerate d orbitals Fe's Mössbauer splittings were mostly 1.6 to 3 times too large."}, "notes": ["The gradients are for atoms at rest. Vzz is the tensor's principal value of largest size. A coupling is the size of eQVzz/h, for the isotope's tabulated quadrupole moment Q (Stone, IAEA, INDC(NDS)-0833, 2021). A site's number counts its element's sites in the structure's order.", "Spin–orbit coupling is left out, which can move the gradients at and beside In. In our tests it moved some heavy elements' by next to nothing, and Bi's in Bi₂Se₃ by over half.", "The gradients are those of the magnetic state, whose order, uneven filling of the orbitals or slight distortion can give a site a gradient or an asymmetry that the structure's symmetry forbids. Where it makes a site's atoms differ, the largest is given. An NQR line leaves out the hyperfine field of that order, which would split it.", "The remaining notes are on the crystal's structure and ground state.", "In our tests on five chlorides and bromides, the gap in r²SCAN with a U was up to 1.5 eV too narrow.", "r²SCAN+U can choose the wrong magnetic order, or give one to a crystal that really has none."], "caution": "Some of these results are doubtful; see the notes after them.", "values": {"sites": {"Li": {"Vzz_1e21_V_per_m2": 0.031, "asymmetry": 0.97, "isotope": "7Li", "quadrupole_coupling_size_MHz": 0.03, "highest_NQR_line_MHz": 0.017}, "Mn": {"Vzz_1e21_V_per_m2": 1.52, "asymmetry": 0.59, "isotope": "55Mn", "quadrupole_coupling_size_MHz": 12.1, "highest_NQR_line_MHz": 3.44}, "In": {"Vzz_1e21_V_per_m2": 3.71, "asymmetry": 0.86, "isotope": "115In", "quadrupole_coupling_size_MHz": 69.2, "highest_NQR_line_MHz": 10.8}, "Cl1": {"Vzz_1e21_V_per_m2": -11.2, "asymmetry": 0.87, "Vzz_axis": "at right angles to c", "isotope": "35Cl", "quadrupole_coupling_size_MHz": 22.2, "highest_NQR_line_MHz": 12.4}, "Cl2": {"Vzz_1e21_V_per_m2": 12.6, "asymmetry": 0.67, "Vzz_axis": "towards a neighbouring In", "isotope": "35Cl", "quadrupole_coupling_size_MHz": 25.0, "highest_NQR_line_MHz": 13.4}, "Cl3": {"Vzz_1e21_V_per_m2": 12.8, "asymmetry": 0.72, "Vzz_axis": "towards a neighbouring In", "isotope": "35Cl", "quadrupole_coupling_size_MHz": 25.4, "highest_NQR_line_MHz": 13.7}}}, "structure": {"cell": {"a": 6.051, "c": 11.29}, "sites": [["Li", "2a", 0, 0, 0], ["Mn", "2a", 0, 0, 0.3312], ["In", "2a", 0, 0, 0.6675], ["Cl", "4c", 0.1951, 0.1951, 0.5001], ["Cl", "4c", 0.1995, 0.1995, 0.1664], ["Cl", "4c", 0.1974, 0.1974, 0.8328]], "relaxed_in": "r²SCAN+U (U = 1.7 eV on Mn)", "starting_structure": "a calculated one from the Alexandria database"}, "ground_state": {"method": "r²SCAN+U", "program": "dft", "energy_above_hull_meV_per_atom": 22, "magnetic_order": "antiferromagnetic"}, "notes_on_the_results": {"notes": ["By Löwdin's projections, Cl1's p orbital along the axis of Vzz holds 1.95 electrons, and the two across it 1.79 each on average; Cl2's p orbital along the axis of Vzz holds 1.72 electrons, and the two across it 1.93 each on average; Cl3's p orbital along the axis of Vzz holds 1.71 electrons, and the two across it 1.93 each on average. These counts move charge from anions to cations, so they compare only between sites with like neighbours, and to about 0.03 electron. In our tests such counts followed large changes of a gradient, but not always those of about 10%.", "Where the asymmetry is near 1, Vzz's sign and axis say little."]}, "run_times": {"this_property": ["r²SCAN+U single point with electric field gradients (36 atoms, 64 k-points, spin-polarised): 90 s on 16 vCPUs (Intel Xeon).", "r²SCAN+U single point (36 atoms, 64 k-points, spin-polarised): 2.3 min on 16 vCPUs (Intel Xeon).", "Together these used 61 vCPU-minutes."]}}